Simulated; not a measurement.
{"formula": "Ba2Ca3Pd4", "space_group": "P2_1/c", "property": "Bader charges", "method": {"name": "r²SCAN, with Bader's analysis of the density", "program": "our DFT code", "known_error": "In our tests on over 100 crystals, our DFT code's and VASP's mean charges of an element differed by 0.01 e in the median, and by about 0.3 e at most, in perchlorates, where our DFT code's match a calculation with all the electrons."}, "notes": ["A Bader charge is not an oxidation state: in a salt it's usually smaller, and in an alloy it also counts how the atoms share the space.", "Our own script averages the atoms' charges, and gives any maximum of the density on a bond between two like atoms of a non-metal or metalloid to those atoms.", "Electrons between the atoms, as in an electride, count as an atom's unless the density has a maximum there."], "structure": {"cell": {"a": 8.083, "b": 8.108, "c": 7.936, "beta": 108.58}, "sites": [["Ba", "4e", 0.3063, 0.1754, 0.4261], ["Ca", "2a", 0, 0, 0], ["Ca", "4e", 0.2512, 0.6719, 0.2486], ["Pd", "4e", 0.002, 0.6219, 0.8775], ["Pd", "4e", 0.4114, 0.5373, 0.6203]], "relaxed_in": "r²SCAN", "starting_structure": "a calculated one from the Alexandria database"}, "values": {"mean_charges_e": {"Ba": 1.12, "Ca": 1.31, "Pd": -1.54}, "mean_basin_volumes_Å3": {"Ba": 28.8, "Ca": 15.4, "Pd": 35.6}}, "ground_state": {"method": "r²SCAN", "program": "our DFT code", "energy_above_hull_meV_per_atom": 0, "magnetic_order": "none"}, "run_times": {"this_property": ["Our DFT code, r²SCAN single point with Bader charges (18 atoms, 180 k-points): 31 s on 16 vCPUs (AMD EPYC)."]}}